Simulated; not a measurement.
{"step": "Al(CH2CHCH2)(CH3)2* → Al(CH3)2* + CH2CHCH2*", "face": "NiAl(100)", "about": "Part of a network of reactions for the thermal atomic layer deposition of NiAl on itself. The slab was cut from the crystal at rev-vdW-DF2's lattice (a = 2.881 Å), and is 8.6 Å thick, with its lowest 57% of atoms held and Al outermost. In rev-vdW-DF2 its surface energy is 26% above that of the lowest face that was tried, (110), at chemical potentials midway between those of the film's equilibria with its two neighbouring solids. In rev-vdW-DF2's tests of this slab with Cl, CO and an adatom, a finer k-mesh than the energies' moved an energy of adsorption by up to 0.02 eV (1.4%), a wider cell (where the site was the same) by 0.007 eV (0.4%), and more held layers by 0.03 eV (1.9%), where the percentages are of those energies' mean size.", "method": "Plane-wave PAW DFT in our DFT code. rev-vdW-DF2 made the structures and vibrations, from starts that learned potentials proposed, and r²SCAN+rVV10, optB88-vdW and RPBE are single points on those structures. optB88-vdW is close kin to rev-vdW-DF2, so their agreement shows little, and RPBE has no dispersion, so it binds large fragments too weakly. A star marks what is adsorbed. Each fragment is alone in its cell on a clean face, where a film that grows is crowded and rough. Energies are electronic, with no zero-point energy unless they say so. The slab is Al48Ni36, with its lowest 48 atoms held, in a cell of 1.00 nm² by 27.5 Å, with a dipole correction. Its k-mesh is 2×2 shifted for structures and 3×3 shifted for energies, which are extrapolated from a Gaussian smearing of 0.2 eV. Each energy had a search for lower electronic states. rev-vdW-DF2's also tested for a magnet, and the other methods have spin only where it found one. Wavenumbers are with the slab held still, so by the reduced mass the stretch of a bond to one of its atoms is too low, by up to about half where that atom is much the lighter. Reactants and products are each at their lowest found, and apart, from runs that aren't among those timed here. Free molecules and solids were relaxed in rev-vdW-DF2 too, in cells and meshes of their own, and each method has one cutoff for them and the slab. Atoms count as bonded within 1.22 times the sum of their covalent radii plus 0.1 Å, and hollows of different stacking aren't told apart.", "search": "The learned potential PET-MAD began 32 scans, and refined the lowest, which it also tried at 24 other places. Another learned potential climbed from 32 copies of the lowest tops. DFT tried 3 of the lowest paths, and a lower one may exist. Moves between sites and conformers are taken to be faster than the step. One calculator jumped between all these structures, which is the likely cause of any warning on its trajectory's energy.", "known_errors": ["Against 15 barriers of small molecules on Ru, Rh, Ir and NiAl, derived from measurements (three are those of functionals that match molecular beams, one of them RPBE), the mean absolute error was 0.41 eV (46% of the mean size) in rev-vdW-DF2, 0.50 (55%) in r²SCAN+rVV10, 0.35 (39%) in optB88-vdW and 0.16 (18%) in RPBE. On average rev-vdW-DF2 put the 7 from the gas 0.56 eV (77%) too low, the 5 splittings on the surface 0.29 eV (31%) too low and the 3 recombinations 0.28 eV (22%) too high. In rev-vdW-DF2, 29 differences between them of over 0.2 eV (0.87 on average) were 58% off, and 86% had the right sign. So rev-vdW-DF2 missed our pass mark (0.2 eV and 25%, with differences under 50% off and 85% right in sign). RPBE met it. Trends between faces are barely tested. No measured case had a halogen, a precursor or a large ligand, or was on Mo or a silicide.", "In all 26 whole reactions that were checked against tabulated enthalpies (of metal halides, carbonyls and RuO₄), all four methods put the way from the gaseous precursor to the film too far uphill, by a mean 1.6 to 1.9 eV a molecule (47% to 57% of the mean size). Their spread doesn't show this error, and how it's shared among the steps is unknown.", "A random 162 steps were searched again on PET-MAD alone, about three times as hard and from another seed. In rev-vdW-DF2 its top was over 0.1 eV lower (about 14% of a typical barrier) in 24, and that much higher in 11. Only 10 of the lower ones were converged saddles that lead to the products, and those were at most 0.5 eV lower.", "As a test of the program alone, VASP made r²SCAN+rVV10 single points on the same structures for 1099 steps of smaller fragments without spin. Its barriers differed from our DFT code's by a mean 0.004 eV (0.6% of their mean size), and by at most 0.03."], "outcome": "In DFT a rough band between a minimum of the reactants and one of the products showed no saddle above both, so the top is the highest minimum on it.", "top_above_the_reactants_eV": {"rev-vdW-DF2": 0.15, "r²SCAN+rVV10": 0.13, "optB88-vdW": 0.16, "RPBE": 0.1, "range": "0.06 eV, 44% of their mean size (0.03 eV without RPBE)"}, "top_above_the_free_molecule_eV": {"rev-vdW-DF2": -2.51, "r²SCAN+rVV10": -2.67, "optB88-vdW": -2.59, "RPBE": -1.28, "range": "1.39 eV, 61% of their mean size (0.16 eV without RPBE)", "signs": "agree"}, "reaction_energy_eV": {"rev-vdW-DF2": -0.59, "r²SCAN+rVV10": -0.63, "optB88-vdW": -0.54, "RPBE": -0.76, "range": "0.22 eV, 35% of their mean size (0.09 eV without RPBE)", "signs": "agree"}, "rates": {"about": "By transition-state theory, at kT/h over the highest in free energy of the top and the two sides, with no tunnelling, diffusion or count of equivalent paths. Where two fragments meet, a constant is per site, and is to be multiplied by both coverages. The adsorbate's atoms vibrate harmonically on a rigid slab, with imaginary modes and those under 50 cm⁻¹ raised to that, which understates the entropy of what is loosely bound.", "°C": [200, 300, 400], "forward": {"rev-vdW-DF2_zero_point_change_to_the_top_eV": -0.01, "rev-vdW-DF2_prefactor_over_the_top_at_300_°C_per_s": "5.9e+13", "log10_rate_constant_per_s": {"rev-vdW-DF2": [12.1, 12.5, 12.8], "r²SCAN+rVV10": [12.4, 12.7, 13.0], "optB88-vdW": [12.0, 12.4, 12.7], "RPBE": [12.6, 12.9, 13.1], "range": [0.6, 0.5, 0.4], "range_without_RPBE": [0.4, 0.3, 0.3]}}, "backward": {"rev-vdW-DF2_zero_point_change_to_the_top_eV": 0.0, "rev-vdW-DF2_prefactor_over_the_top_at_300_°C_per_s": "1.8e+13", "log10_rate_constant_per_s": {"rev-vdW-DF2": [5.2, 6.7, 7.7], "r²SCAN+rVV10": [5.1, 6.6, 7.7], "optB88-vdW": [5.6, 7.0, 8.0], "RPBE": [4.0, 5.6, 6.8], "range": [1.6, 1.4, 1.2], "range_without_RPBE": [0.5, 0.4, 0.3]}}, "from_the_gas": {"about": "Of an ideal gas that is trapped at every collision, and then either leaves or takes this step, on 15 sites a nm².", "collisions_per_site_and_s_at_10_Pa": [8200.0, 7400.0, 6800.0], "log10_chance_per_collision": {"rev-vdW-DF2": [0.0, 0.0, 0.0], "r²SCAN+rVV10": [0.0, 0.0, 0.0], "optB88-vdW": [0.0, 0.0, 0.0], "RPBE": [0.0, 0.0, 0.0], "range": [0.0, 0.0, 0.0], "range_without_RPBE": [0.0, 0.0, 0.0]}}}, "in_rev-vdW-DF2": {"apart": {"Al(CH2CHCH2)(CH3)2*": "Al to 2 Al; C to 1 Al (×3)", "Al(CH3)2*": "Al to 4 Al; C to 1 Al", "CH2CHCH2*": "C to 1 Al (×3)"}, "along_the_path": {"before": {"eV_against_the_top_on_the_structures_mesh": 0.0, "parting_Al1–C5_Å": 2.43, "bonded": "Al to 2 Al; C to 1 Al (×3)"}, "top": {"eV_against_the_top_on_the_structures_mesh": 0.0, "parting_Al1–C5_Å": 2.43, "bonded": "Al to 2 Al; C to 1 Al (×3)"}, "after": {"eV_against_the_top_on_the_structures_mesh": -1.15, "parting_Al1–C5_Å": 5.23, "bonded": "Al to 4 Al; C to 1 Al (×4)"}}, "at_the_top": {"bonds_to_the_slab_Å": {"Al1–Al(s)": [2.69, 2.87], "C2–Al(s)": [2.02], "C5–Al(s)": [2.13], "C7–Al(s)": [2.03]}, "own_bonds_Å": {"Al1–C5": 2.43, "C2–C5": 1.55, "C5–C7": 1.56, "Al1–C10": 1.99, "Al1–C14": 1.98}, "bader_charge_e": -1.76, "bader_charges_e": {"Al1": 1.86, "C2": -0.65, "C5": -0.71, "C7": -0.64, "C10": -0.7, "C14": -0.69}, "work_function_eV": {"clean": 4.22, "with_it": 4.27}, "largest_move_of_a_slab_atom_Å": 0.18, "wavenumbers_cm-1": "39 77 95 107 114 122 132 147 163 195 213 244 376 394 460 507 537 556 575 592 614 630 642 683 805 954 999 1033 1067 1145 1155 1166 1176 1228 1360 1373 1376 1385 1393 1402 2759 2871 2878 2883 2914 2934 2936 2956 2978 2981 2998", "structure_Å": "Al1 0.00 0.00 2.42; C2 0.16 -3.24 1.99; H3 0.57 -4.14 2.51; H4 -0.75 -2.96 2.55; C5 1.19 -2.09 2.04; H6 1.09 -1.60 3.04; C7 2.68 -2.54 2.01; H8 2.80 -3.41 2.68; H9 3.31 -1.73 2.42; C10 1.48 1.15 3.10; H11 2.43 1.10 2.53; H12 1.73 0.83 4.13; H13 1.20 2.21 3.16; C14 -1.35 -0.54 3.77; H15 -0.89 -1.04 4.64; H16 -1.85 0.37 4.13; H17 -2.14 -1.20 3.37; Al(s) -1.26 0.32 0.06; Al(s) 1.07 -1.26 0.08; Al(s) -0.42 -3.68 0.10; Al(s) 3.42 -2.91 0.15"}}, "notes": ["Past the top further bonds part, to give Al(CH3)* + CH2CHCH2* + CH3*, so the path doesn't end at the equation's products, and any backward rate follows only from detailed balance.", "No barrier was sought between the gas and its adsorbed state."], "run_times": ["a search for a fragment's poses with the learned potential PET-MAD (101 atoms): 937 s on 16 vCPUs (Intel Xeon).", "a search for a step's saddles with the learned potential PET-MAD (101 atoms): 1,444 s on 16 vCPUs (Intel Xeon).", "rev-vdW-DF2 search for a saddle and its ends in our DFT code, with the learned potential PET-MAD choosing the steps, 2 runs (101 atoms): 501 to 1,900 s each on 16 vCPUs (AMD EPYC, Intel Xeon).", "rev-vdW-DF2 relaxation of a slab in our DFT code (84 atoms): 53 s on 16 vCPUs (Intel Xeon).", "rev-vdW-DF2 single point on a slab in our DFT code, with a search for lower electronic states, 3 runs (84 to 101 atoms): 37 to 634 s each on 16 vCPUs (AMD EPYC, Intel Xeon).", "r²SCAN+rVV10 single point on a slab in our DFT code, with a search for lower electronic states, 2 runs (84 to 101 atoms): 130 to 265 s each on 16 vCPUs (AMD EPYC, Intel Xeon).", "optB88-vdW single point on a slab in our DFT code, with a search for lower electronic states, 2 runs (84 to 101 atoms): 73 to 126 s each on 16 vCPUs (Intel Xeon).", "RPBE single point on a slab in our DFT code, with a search for lower electronic states, 2 runs (84 to 101 atoms): 35 to 44 s each on 16 vCPUs (AMD EPYC, Intel Xeon).", "searches for saddles and their ends with a learned potential, and not DFT (101 atoms): 33 s on one shared H100.", "rev-vdW-DF2 force constants of an adsorbate by finite differences in our DFT code, 3 runs (101 atoms): 453 to 793 s each on 16 vCPUs (AMD EPYC, Intel Xeon)."]}